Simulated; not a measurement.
{"formula": "Zn2SnSiN4", "space_group": "Pmn2_1", "property": "second-order optical susceptibility", "method": {"name": "r²SCAN perturbation theory to third order, for the electrons at low frequency with the ions held", "program": "The DFT code, with our own scripts for the figures over directions", "known_error": "In our tests on 17 crystals with gaps over 1.5 eV in r²SCAN, a main entry was typically 15% from the one measured with infrared light and at worst 3 times it, in NaNO₂, and small entries were far rougher."}, "notes": ["The response has local fields but no excitons, and keeps r²SCAN's own gap, which is about 1.6 eV on its k-mesh, though a mesh can miss the band edges.", "d is half of χ⁽²⁾, in Voigt's notation with x, y and z along a, b and c. Symmetry, and Kleinman's at low frequency, gives the entries that aren't listed, and all change sign in the inverted crystal.", "A powder's d is Kurtz and Perry's root mean square over orientations, which ignores phase matching. The largest d is a size, without its sign.", "The values leave out spin–orbit coupling.", "The remaining notes are on the crystal's structure and ground state.", "The gap in r²SCAN is typically 20 to 30% too narrow, by our tests."], "structure": {"cell": {"a": 6.348, "b": 5.623, "c": 5.256}, "sites": [["Zn", "4b", 0.2486, 0.1654, 0], ["Sn", "2a", 0, 0.347, 0.5001], ["Si", "2a", 0, 0.6733, 0.0013], ["N", "2a", 0, 0.3771, 0.8934], ["N", "2a", 0, 0.6765, 0.3331], ["N", "4b", 0.2246, 0.8224, 0.8881]], "relaxed_in": "r²SCAN", "starting_structure": "a calculated one from the Alexandria database"}, "values": {"powder_d_pm_per_V": 1.81, "largest_d_with_pump_and_harmonic_polarised_alike_pm_per_V": 4.36, "light_polarised_for_that_d": "along c", "d_pm_per_V": {"d33": 4.36, "d31": -0.26, "d32": -0.09}, "refractive_indices_for_light_polarised": {"along a": 2.381, "along b": 2.329, "along c": 2.397}, "miller_ratio_pm_per_V": 0.018}, "ground_state": {"method": "r²SCAN", "program": "dft", "energy_above_hull_meV_per_atom": 21, "magnetic_order": "none"}, "notes_on_the_results": {"notes": ["Miller's ratio is the powder's d over the cube of the mean linear susceptibility. The run bounds its own numerical error at 0.01 pm/V in an entry of d."]}, "run_times": {"this_property": ["r²SCAN DFPT Raman tensors and χ⁽²⁾ with their ground state (16 atoms, 80 k-points, 448-point k-mesh for the density and further k-points of its own for the field's response): 4.0 min on 16 vCPUs (AMD EPYC)."]}}